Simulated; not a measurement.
{"formula": "Ti3FeCo2", "space_group": "P4/mmm", "property": "optical response and colour of a metal", "method": {"name": "r²SCAN", "program": "dft", "known_error": "In our tests on 21 metals, its reflectance near 633 nm missed the measured one by 4 percentage points in the median, but by 19 to 28 in copper, TiN and AuAl₂, and in an earlier test by 38 in VN."}, "notes": ["The spectrum is that of independent particles, without local fields or spin–orbit coupling. The free electrons' damping isn't calculated, but taken as 0.1 eV. The transitions between bands are smeared by 0.1 eV, and their lifetimes, which would smooth peaks and dips, are left out.", "A reflectance is a flat surface's at normal incidence, and the colour is that of its mirror reflection in daylight. They and ε are means over polarisations. The film is free-standing and has that mean ε, and the sunlight is AM1.5G. The sphere is far smaller than the wavelength, and a value for a range is a mean over photon energy.", "These are the figures of the magnetic order that is given, and can change much with that order. The plasma energy and colour can be far off if the moments are false.", "The lowest plasmon is taken as the first energy at which ε₁ rises through zero with an ε₂ under 2, or under 5 if that zero is sharp. The strongest peak of energy loss can lie far higher. Over 8 eV ε₁ often grazes zero, so the plasmon can be many eV wide, and another zero could have counted. Its energy hasn't been tested against measurement.", "The remaining notes are on the crystal's structure and ground state.", "r²SCAN puts the magnetic metals Cr, Fe and Co too low in energy beside many of their compounds, so one that has been made can seem unstable, most of all where that element is among its competing phases.", "r²SCAN can give a metal moments that are too large, or that the real one lacks, and can choose the wrong order."], "values": {"unscreened_plasma_energy_of_free_electrons_eV": 4.47, "least_unscreened_plasma_energy_over_polarisations_eV": 4.22, "polarisation_of_plasmon_and_onset": "none, as they are those of the mean ε", "lowest_plasmon_eV": 15.85, "interband_onset_eV": null, "reflectance_percent": {"450 nm": 52, "550 nm": 51, "633 nm": 52, "650 nm": 52}, "permittivity_at_633_nm": {"ε1": 11, "ε2": 24}, "interband_ε2": {"0.5 eV": 31, "0.75 eV": 14, "1 eV": 12, "1.25 eV": 16, "1.5 eV": 20, "2 eV": 24, "3 eV": 26, "5 eV": 9.8}, "colour_CIELAB": {"L*": 77, "a*": 2, "b*": -1, "C*": 2}, "sunlight_absorbed_by_an_opaque_piece_percent": 47, "daylight_through_a_10_nm_film_percent": 19, "width_of_hyperbolic_range_eV": 0.0, "absorption_of_a_small_sphere_in_water_um2_per_um3": {"400 to 700 nm": 8.6, "700 to 1350 nm": 5.0}, "mean_interband_ε2_from_800_to_2500_nm": 17}, "structure": {"cell": {"a": 2.983, "c": 8.969}, "sites": [["Ti", "1a", 0, 0, 0], ["Ti", "2g", 0, 0, 0.3365], ["Fe", "1d", 0.5, 0.5, 0.5], ["Co", "2h", 0.5, 0.5, 0.1651]], "relaxed_in": "r²SCAN", "starting_structure": "a calculated one from the Alexandria database"}, "ground_state": {"method": "r²SCAN", "program": "dft", "energy_above_hull_meV_per_atom": 2, "magnetic_order": "ferrimagnetic"}, "notes_on_the_results": {"notes": ["The free electrons' plasma energy is 4.47 eV (4.6 across c and 4.2 along c). The mean ε₁ first rises through zero at 0.96 eV, but with an ε₂ of 14 that is too damped to count as a plasmon. The lowest zero that is sharp, or has little loss, is the plasmon at 15.85 eV.", "Up to 8 eV, the mean ε₂ of the transitions between bands has a local peak of 27 at 3.2 eV. It is already over 1 at 0.3 eV, the lowest energy that is looked at, so no onset is given. A clear window, in which it stays under 1 just above the plasmon, is looked for only where the plasmon lies under 5 eV.", "Between 0.5 and 5 eV, a small sphere of it in water absorbs with its most prominent peak at 0.95 eV, where its cross-section for each volume is 6.8 μm² per μm³ and ε is −2.3 + 14i for the polarisation that absorbs most. By 5 eV that cross-section has risen further, to 49. The sphere's plasmon needs ε₁ near −3.5 and a small ε₂.", "From 0.92 eV to 0.98 eV, ε₁ is negative for one polarisation and positive for another. But to count as hyperbolic it has to be larger in size than ε₂ in both, and no such range is 0.05 eV wide. Within that stretch it comes nearest at 0.95 eV, where ε is −2.3 + 14i across c and 2.3 + 15i along c."]}, "run_times": {"this_property": ["r²SCAN single point with independent-particle optics (6 atoms, 1,152 k-points, 104 bands, k·p interpolation between the k-points, spin-polarised): 2.8 min on 4 vCPUs (AMD EPYC)."]}}